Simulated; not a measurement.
{"formula": "Gd2SnI2", "space_group": "P-3m1", "property": "Bader charges", "method": {"name": "r²SCAN+rVV10, with Bader's analysis of the density", "program": "our DFT code", "known_error": "In our tests on over 100 crystals, our DFT code's and VASP's mean charges of an element differed by 0.01 e in the median, and by about 0.3 e at most, in perchlorates, where our DFT code's match a calculation with all the electrons."}, "notes": ["A Bader charge is not an oxidation state: in a salt it's usually smaller, and in an alloy it also counts how the atoms share the space.", "Our own script averages the atoms' charges, and gives any maximum of the density on a bond between two like atoms of a non-metal or metalloid to those atoms.", "The values leave out spin–orbit coupling.", "The remaining notes are on the crystal's structure and ground state.", "With spin–orbit coupling a gap in r²SCAN+rVV10 is usually too narrow, so it needn't be nearer the real one than the gap without.", "r²SCAN+rVV10 can choose the wrong magnetic order, or give one to a crystal that really has none."], "caution": "The crystal's structure or ground state is in some doubt; see the notes after the results.", "structure": {"cell": {"a": 4.399, "c": 10.733}, "sites": [["Gd", "2d", "1/3", "2/3", 0.1601], ["Sn", "1a", 0, 0, 0], ["I", "2d", "1/3", "2/3", 0.6597]], "relaxed_in": "r²SCAN+rVV10", "starting_structure": "a calculated one, made by putting other elements into a structure from the Materials Project or the Crystallography Open Database and relaxing it with the learned potential PET-OMat"}, "values": {"mean_charges_e": {"Gd": 1.62, "Sn": -1.84, "I": -0.7}, "mean_basin_volumes_Å3": {"Gd": 19.8, "Sn": 41.7, "I": 48.8}}, "ground_state": {"method": "r²SCAN+rVV10", "program": "our DFT code", "energy_above_hull_meV_per_atom": 0, "magnetic_order": "antiferromagnetic"}, "notes_on_the_results": {"notes": ["The remaining notes are on the crystal's structure and ground state.", "In r²SCAN+rVV10, a gap as narrow as this crystal's is often half the real one, or less."]}, "run_times": {"this_property": ["Our DFT code, r²SCAN+rVV10 single point with Bader charges (5 atoms, 243 k-points, spin-polarised): 85 s on 4 vCPUs (AMD EPYC)."]}}